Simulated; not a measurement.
{"series": "Zn(C2H5)(dmap)* → Zn(dmap)* + C2H5* (dmap is 1-dimethylamino-2-propoxide, C5H12NO), on the clean faces of conductors", "what_changes": "the face", "about": "These values are gathered from the members' own records, and the series may have further members that aren't given here. A pair of members is compared in the methods that have both. The methods disagree on it if two put it in opposite orders, each by more than any stated margin, and it's otherwise too close to tell if one is within that margin. Signs are counted likewise. A percentage is null where the mean size is within the margin. Agreement between methods doesn't show that they're right.", "quantities": [{"quantity": "the reaction's energy, in eV", "methods_and_checks": ["Plane-wave PAW DFT. rev-vdW-DF2 made the structures and vibrations, from starts that learned potentials proposed, and r²SCAN+rVV10, optB88-vdW and RPBE are single points on those structures. optB88-vdW is close kin to rev-vdW-DF2, so their agreement shows little, and RPBE has no dispersion, so it binds large fragments too weakly. A star marks what is adsorbed. Each fragment is alone in its cell on a clean face, where a film that grows is crowded and rough. Energies are electronic, with no zero-point energy unless they say so. Against 9 binding energies of H, O and small molecules on Ru, Rh and Ir, derived from measurements, the mean absolute error was 0.33 eV (29% of the mean size) in rev-vdW-DF2, 0.49 (43%) in r²SCAN+rVV10, 0.33 (29%) in optB88-vdW and 0.29 (25%) in RPBE. In rev-vdW-DF2, all of them were too strong. RPBE's error is mostly that of NH₃ and two alkanes, which it binds too weakly or not at all. In rev-vdW-DF2, 7 differences between them of over 0.2 eV (0.61 on average) were 25% off, and 100% had the right sign. So rev-vdW-DF2 missed our pass mark (0.2 eV and 25%, with differences under 50% off and 85% right in sign). Trends between faces are barely tested. No measured case had a halogen, a precursor or a large ligand, or was on Mo or a compound. In all 26 whole reactions that were checked against tabulated enthalpies (of metal halides, carbonyls and RuO₄), all four methods put the way from the gaseous precursor to the film too far uphill, by a mean 1.6 to 1.9 eV a molecule (47% to 57% of the mean size). Their spread doesn't show this error, and how it's shared among the steps is unknown."], "members": [{"member": "Cu(111)", "rev-vdW-DF2": 0.06, "r²SCAN+rVV10": -0.05, "optB88-vdW": 0.13, "RPBE": 0.08}, {"member": "Ni(111)", "rev-vdW-DF2": -0.24, "r²SCAN+rVV10": -0.35, "optB88-vdW": -0.11, "RPBE": 0.01}], "agreement": {"margin": 0.05, "all methods but RPBE": {"on_each_member's_sign": {"agree": 1, "disagree": 0, "too_close_to_tell": 1}, "on_each_pair's_order": {"agree": 1, "disagree": 0}}, "all methods": {"on_each_member's_sign": {"agree": 0, "disagree": 0, "too_close_to_tell": 2}, "on_each_pair's_order": {"agree": 1, "disagree": 0}}, "r²SCAN+rVV10 against rev-vdW-DF2": {"on_each_member's_sign": {"agree": 1, "disagree": 0, "too_close_to_tell": 1}, "on_each_pair's_order": {"agree": 1, "disagree": 0}, "mean_difference": -0.11, "mean_absolute_difference_as_percent_of_the_mean_size": 73.3, "mean_absolute_difference_in_changes_between_members_as_percent_of_their_mean_size": 0.0}, "optB88-vdW against rev-vdW-DF2": {"on_each_member's_sign": {"agree": 2, "disagree": 0}, "on_each_pair's_order": {"agree": 1, "disagree": 0}, "mean_difference": 0.1, "mean_absolute_difference_as_percent_of_the_mean_size": 66.7, "mean_absolute_difference_in_changes_between_members_as_percent_of_their_mean_size": 20.0}, "RPBE against rev-vdW-DF2": {"on_each_member's_sign": {"agree": 1, "disagree": 0, "too_close_to_tell": 1}, "on_each_pair's_order": {"agree": 1, "disagree": 0}, "mean_difference": 0.135, "mean_absolute_difference_as_percent_of_the_mean_size": 90.0, "mean_absolute_difference_in_changes_between_members_as_percent_of_their_mean_size": 76.7}}}, {"quantity": "the barrier, as the rise from the reactants to the highest of them, the top and the products, in eV", "methods_and_checks": ["Plane-wave PAW DFT. rev-vdW-DF2 made the structures and vibrations, from starts that learned potentials proposed, and r²SCAN+rVV10, optB88-vdW and RPBE are single points on those structures. optB88-vdW is close kin to rev-vdW-DF2, so their agreement shows little, and RPBE has no dispersion, so it binds large fragments too weakly. A star marks what is adsorbed. Each fragment is alone in its cell on a clean face, where a film that grows is crowded and rough. Energies are electronic, with no zero-point energy unless they say so. Against 15 barriers of small molecules on Ru, Rh, Ir and NiAl, derived from measurements (three are those of functionals that match molecular beams, one of them RPBE), the mean absolute error was 0.41 eV (46% of the mean size) in rev-vdW-DF2, 0.50 (55%) in r²SCAN+rVV10, 0.35 (39%) in optB88-vdW and 0.16 (18%) in RPBE. On average rev-vdW-DF2 put the 7 from the gas 0.56 eV (77%) too low, the 5 splittings on the surface 0.29 eV (31%) too low and the 3 recombinations 0.28 eV (22%) too high. In rev-vdW-DF2, 29 differences between them of over 0.2 eV (0.87 on average) were 58% off, and 86% had the right sign. So rev-vdW-DF2 missed our pass mark (0.2 eV and 25%, with differences under 50% off and 85% right in sign). RPBE met it. Trends between faces are barely tested. No measured case had a halogen, a precursor or a large ligand, or was on Mo or a silicide. In all 26 whole reactions that were checked against tabulated enthalpies (of metal halides, carbonyls and RuO₄), all four methods put the way from the gaseous precursor to the film too far uphill, by a mean 1.6 to 1.9 eV a molecule (47% to 57% of the mean size). Their spread doesn't show this error, and how it's shared among the steps is unknown."], "members": [{"member": "Cu(111)", "rev-vdW-DF2": 0.38, "r²SCAN+rVV10": 0.23, "optB88-vdW": 0.43, "RPBE": 0.59}, {"member": "Ni(111)", "rev-vdW-DF2": 0.29, "r²SCAN+rVV10": 0.19, "optB88-vdW": 0.34, "RPBE": 0.55}], "agreement": {"margin": 0.05, "all methods but RPBE": {"on_each_member's_sign": {"agree": 2, "disagree": 0}, "on_each_pair's_order": {"agree": 0, "disagree": 0, "too_close_to_tell": 1}}, "all methods": {"on_each_member's_sign": {"agree": 2, "disagree": 0}, "on_each_pair's_order": {"agree": 0, "disagree": 0, "too_close_to_tell": 1}}, "r²SCAN+rVV10 against rev-vdW-DF2": {"on_each_member's_sign": {"agree": 2, "disagree": 0}, "on_each_pair's_order": {"agree": 0, "disagree": 0, "too_close_to_tell": 1}, "mean_difference": -0.125, "mean_absolute_difference_as_percent_of_the_mean_size": 37.3, "mean_absolute_difference_in_changes_between_members_as_percent_of_their_mean_size": 55.6}, "optB88-vdW against rev-vdW-DF2": {"on_each_member's_sign": {"agree": 2, "disagree": 0}, "on_each_pair's_order": {"agree": 1, "disagree": 0}, "mean_difference": 0.05, "mean_absolute_difference_as_percent_of_the_mean_size": 14.9, "mean_absolute_difference_in_changes_between_members_as_percent_of_their_mean_size": 0.0}, "RPBE against rev-vdW-DF2": {"on_each_member's_sign": {"agree": 2, "disagree": 0}, "on_each_pair's_order": {"agree": 0, "disagree": 0, "too_close_to_tell": 1}, "mean_difference": 0.235, "mean_absolute_difference_as_percent_of_the_mean_size": 70.1, "mean_absolute_difference_in_changes_between_members_as_percent_of_their_mean_size": 55.6}}}]}